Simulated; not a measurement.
{"material": "β-AlGaO₃/β-Al₀.₅Ga₁.₅O₃ on β-Al₁.₅In₀.₂₅Ga₀.₂₅O₃(010)", "family": "junctions of β-Ga₂O₃'s alloys", "design": {"substrate": "beta-Al1.5In0.25Ga0.25O3", "face": "010", "first": "beta-AlGaO3", "second": "beta-Al0.5Ga1.5O3"}, "junction": "β-AlGaO₃/β-Al₀.₅Ga₁.₅O₃ on β-Al₁.₅In₀.₂₅Ga₀.₂₅O₃(010)", "structure": "β-gallia", "substrate": "β-Al₁.₅In₀.₂₅Ga₀.₂₅O₃", "face": "(010)", "method": {"program": "dft", "version": "0.2.0 for most permittivities and relaxations of superlattices", "settings": "PAW at 520 eV. Each layer is relaxed in r²SCAN as a strained bulk crystal. Its band edges are those of a dielectric-dependent hybrid, which is PBE0 with its share of exact exchange set once to the inverse of the layer's electronic permittivity in r²SCAN. r²SCAN adds the shifts from a finer k-mesh and from spin–orbit coupling. The potentials at the atoms of an r²SCAN superlattice line up the two layers, whose middles are held while the interfaces relax, and the barriers are the mean of its two interfaces'."}, "check_against_measurements": {"summary": "The barrier for electrons was compared with 10 measured junctions of β-(Al,Ga)₂O₃ on β-Ga₂O₃ (Bhuiyan et al., 2020, 2021 and 2023; Wakabayashi et al., 2018), each a valence offset from photoemission plus measured gaps, with up to 52% Al, which was rounded to eighths. Its mean error was 0.07 eV in a value and 0.12 eV in a change between two junctions, but nine of the ten come from one laboratory and are uncertain by 0.15 to 0.2 eV, and four are on (100), which isn't offered here since its calculated value depends by up to 0.2 eV on where the alloy's cell is cut. The barrier for holes, on which the type of alignment rests, failed its check, and the face's effect, alloys with In or more Al, other substrates and the gaps are unchecked.", "properties": {"barrier for electrons": {"bar": "met", "least_change_taken_as_resolved": "0.2 eV"}}, "failed": {"barrier for holes": "an error in a change of 0.133 eV, against a bar of 0.06 and 0.125 for predicting no change"}}, "warnings": "An alloy is one small ordered cell, the interfaces are undoped, and the atoms don't vibrate. Whether a layer could be grown, or would relax its strain, separate or take another structure, is untested.", "definitions": "The barrier for electrons is the second layer's conduction edge less the first's, and that for holes is the first's valence edge less the second's. Of the four methods, the last is the result, and the only one that the check against measurements speaks of. The substrate only sets the lattice in the plane. Strain is positive under tension, against a lattice that in an alloy is interpolated linearly between calculated ones.", "barriers_from_the_first_layer_into_the_second_eV": {"r²SCAN": {"electrons": -0.583, "holes": 0.07}, "HSE06": {"electrons": -0.565, "holes": 0.034}, "dielectric-dependent hybrid": {"electrons": -0.636, "holes": -0.086}, "that hybrid with spin–orbit coupling": {"electrons": -0.636, "holes": -0.086}}, "calculated_alignment": "between straddling and staggered, as one barrier is under 0.1 eV", "layers": [{"material": "β-AlGaO₃", "is_an_ordered_model_of_an_alloy": true, "strains_along_the_cell_vectors_in_the_plane_percent": [0.09, 0.58], "principal_strains_in_the_plane_percent": [-0.03, 0.89], "strain_along_the_growth_percent": -1.01, "mean_bonds_A": {"Al–O": 1.93, "Ga–O in tetrahedra": 1.843}, "electronic_permittivity_r2scan": 3.34, "share_of_exact_exchange": 0.299, "orbitals_of_the_edges_r2scan": {"valence": {"O 2p": 0.981, "Ga 4p": 0.007}, "conduction": {"O 2s": 0.308, "O 2p": 0.06, "Al 3s": 0.196, "Ga 4s": 0.426, "Ga 4p": 0.009}}, "gap_eV": {"r²SCAN": 3.937, "HSE06": 5.089, "dielectric-dependent hybrid": 6.338, "that hybrid with spin–orbit coupling": 6.339}, "structure_before_relaxing_A": {"symbols": ["O", "O", "O", "O", "O", "O", "O", "O", "O", "O", "O", "O", "Al", "Al", "Al", "Al", "Ga", "Ga", "Ga", "Ga"], "cell": [[5.719, 0.0, 0.0], [-2.825538, 11.7665, 0.0], [0.0, 0.0, 2.966434]], "positions": [[0.162876, 1.941473, 0.0], [2.730979, 2.035605, 0.0], [0.068316, 5.836184, 0.0], [2.825146, 5.930316, 0.0], [0.162483, 9.730896, 0.0], [2.730585, 9.825028, 0.0], [4.237915, 0.047066, 1.483217], [1.575252, 3.847646, 1.483217], [4.143355, 3.941778, 1.483217], [-1.249893, 7.824723, 1.483217], [1.31821, 7.918855, 1.483217], [-1.344453, 11.719434, 1.483217], [2.962551, 4.00061, 0.0], [-0.069089, 7.76589, 0.0], [1.34368, 1.88264, 1.483217], [1.549782, 9.88386, 1.483217], [4.292307, 1.058985, 0.0], [-1.398845, 10.707515, 0.0], [0.013924, 4.824265, 1.483217], [2.879537, 6.942235, 1.483217]]}, "structure_after_relaxing_A": {"symbols": ["O", "O", "O", "O", "O", "O", "O", "O", "O", "O", "O", "O", "Al", "Al", "Al", "Al", "Ga", "Ga", "Ga", "Ga"], "cell": [[5.719, 0.0, 0.0], [-2.825538, 11.7665, 0.0], [0.0, 0.0, 2.943851]], "positions": [[0.201517, 1.933458, 0.0], [2.720765, 2.064143, 0.0], [0.066656, 5.906471, 0.0], [2.826806, 5.86003, 0.0], [0.172696, 9.702357, 0.0], [2.691944, 9.833043, 0.0], [4.239575, -0.02322, 1.471926], [1.585465, 3.819107, 1.471926], [4.104714, 3.949792, 1.471926], [-1.211252, 7.816708, 1.471926], [1.307996, 7.947394, 1.471926], [-1.346113, 11.789721, 1.471926], [2.934928, 3.997134, 0.0], [-0.041466, 7.769367, -0.0], [1.371303, 1.886116, 1.471926], [1.522159, 9.880384, 1.471926], [4.305431, 1.064987, 0.0], [-1.411969, 10.701513, -0.0], [0.0008, 4.818263, 1.471926], [2.892661, 6.948238, 1.471926]]}}, {"material": "β-Al₀.₅Ga₁.₅O₃", "is_an_ordered_model_of_an_alloy": true, "strains_along_the_cell_vectors_in_the_plane_percent": [-0.73, -0.34], "principal_strains_in_the_plane_percent": [-0.84, -0.07], "strain_along_the_growth_percent": -0.14, "mean_bonds_A": {"Al–O": 1.935, "Ga–O": 1.984, "Ga–O in tetrahedra": 1.838}, "electronic_permittivity_r2scan": 3.54, "share_of_exact_exchange": 0.282, "orbitals_of_the_edges_r2scan": {"valence": {"O 2p": 0.984, "Ga 3d": 0.011}, "conduction": {"O 2s": 0.31, "O 2p": 0.047, "Al 3s": 0.074, "Ga 4s": 0.559, "Ga 4p": 0.01}}, "gap_eV": {"r²SCAN": 3.424, "HSE06": 4.558, "dielectric-dependent hybrid": 5.616, "that hybrid with spin–orbit coupling": 5.617}, "structure_before_relaxing_A": {"symbols": ["O", "O", "O", "O", "O", "O", "O", "O", "O", "O", "O", "O", "Al", "Al", "Ga", "Ga", "Ga", "Ga", "Ga", "Ga"], "cell": [[5.719, 0.0, 0.0], [-2.825538, 11.7665, 0.0], [0.0, 0.0, 3.015256]], "positions": [[0.162876, 1.941473, 0.0], [2.730979, 2.035605, 0.0], [0.068316, 5.836184, 0.0], [2.825146, 5.930316, 0.0], [0.162483, 9.730896, 0.0], [2.730585, 9.825028, 0.0], [4.237915, 0.047066, 1.507628], [1.575252, 3.847646, 1.507628], [4.143355, 3.941778, 1.507628], [-1.249893, 7.824723, 1.507628], [1.31821, 7.918855, 1.507628], [-1.344453, 11.719434, 1.507628], [2.962551, 4.00061, 0.0], [-0.069089, 7.76589, 0.0], [1.34368, 1.88264, 1.507628], [1.549782, 9.88386, 1.507628], [4.292307, 1.058985, 0.0], [-1.398845, 10.707515, 0.0], [0.013924, 4.824265, 1.507628], [2.879537, 6.942235, 1.507628]]}, "structure_after_relaxing_A": {"symbols": ["O", "O", "O", "O", "O", "O", "O", "O", "O", "O", "O", "O", "Al", "Al", "Ga", "Ga", "Ga", "Ga", "Ga", "Ga"], "cell": [[5.719, 0.0, 0.0], [-2.825538, 11.7665, 0.0], [0.0, 0.0, 3.002717]], "positions": [[0.154492, 1.979248, 0.0], [2.753799, 2.108105, 0.0], [0.054198, 5.891482, 0.0], [2.839264, 5.875019, 0.0], [0.139663, 9.658396, 0.0], [2.738969, 9.787252, 0.0], [4.23871, 0.024208, 1.501358], [1.609451, 3.890092, 1.501358], [4.107948, 3.97789, 1.501358], [-1.214486, 7.78861, 1.501358], [1.28401, 7.876408, 1.501358], [-1.345248, 11.742293, 1.501358], [2.958162, 4.030781, 0.0], [-0.0647, 7.735719, 0.0], [1.363226, 1.91009, 1.501358], [1.530236, 9.856411, 1.501358], [4.292183, 1.073091, 0.0], [-1.398721, 10.693409, 0.0], [0.002783, 4.840433, 1.501358], [2.890679, 6.926068, 1.501358]]}}], "superlattice": {"thicknesses_A": {"β-Al₀.₅Ga₁.₅O₃": 10.5, "β-AlGaO₃": 10.3}, "atoms_held": [2, 5, 9, 12, 16, 19, 22, 25, 29, 32, 36, 39, 44, 47, 50, 53, 58, 61, 64, 67, 71, 74, 78, 81, 85, 88, 93, 96, 100, 103, 107, 110, 113, 116, 121, 124, 127, 130, 135, 138], "structure_before_relaxing_A": {"symbols": ["O", "O", "O", "O", "O", "O", "O", "O", "O", "O", "O", "O", "O", "O", "O", "O", "O", "O", "O", "O", "O", "O", "O", "O", "O", "O", "O", "O", "O", "O", "O", "O", "O", "O", "O", "O", "O", "O", "O", "O", "O", "O", "Al", "Al", "Al", "Al", "Al", "Al", "Al", "Ga", "Ga", "Ga", "Ga", "Ga", "Ga", "Ga", "Ga", "Ga", "Ga", "Ga", "Ga", "Ga", "Ga", "Ga", "Ga", "Ga", "Ga", "Ga", "Ga", "Ga", "O", "O", "O", "O", "O", "O", "O", "O", "O", "O", "O", "O", "O", "O", "O", "O", "O", "O", "O", "O", "O", "O", "O", "O", "O", "O", "O", "O", "O", "O", "O", "O", "O", "O", "O", "O", "O", "O", "O", "O", "O", "O", "Al", "Al", "Al", "Al", "Al", "Al", "Al", "Al", "Al", "Al", "Al", "Al", "Al", "Al", "Ga", "Ga", "Ga", "Ga", "Ga", "Ga", "Ga", "Ga", "Ga", "Ga", "Ga", "Ga", "Ga", "Ga"], "cell": [[5.719, 0.0, 0.0], [-2.825538, 11.7665, 0.0], [0.0, 0.0, 20.812988]], "positions": [[0.154492, 1.979248, 0.0], [0.154492, 1.979248, 3.002717], [0.154492, 1.979248, 6.005434], [0.154492, 1.979248, 9.008151], [2.753799, 2.108105, 3.002717], [2.753799, 2.108105, 6.005434], [2.753799, 2.108105, 9.008151], [0.054198, 5.891482, 0.0], [0.054198, 5.891482, 3.002717], [0.054198, 5.891482, 6.005434], [0.054198, 5.891482, 9.008151], [2.839264, 5.875019, 3.002717], [2.839264, 5.875019, 6.005434], [2.839264, 5.875019, 9.008151], [0.139663, 9.658396, 0.0], [0.139663, 9.658396, 3.002717], [0.139663, 9.658396, 6.005434], [0.139663, 9.658396, 9.008151], [2.738969, 9.787252, 3.002717], [2.738969, 9.787252, 6.005434], [2.738969, 9.787252, 9.008151], [4.23871, 0.024208, 1.501358], [4.23871, 0.024208, 4.504075], [4.23871, 0.024208, 7.506792], [1.609451, 3.890092, 1.501358], [1.609451, 3.890092, 4.504075], [1.609451, 3.890092, 7.506792], [1.609451, 3.890092, 10.509509], [4.107948, 3.97789, 1.501358], [4.107948, 3.97789, 4.504075], [4.107948, 3.97789, 7.506792], [-1.214486, 7.78861, 1.501358], [-1.214486, 7.78861, 4.504075], [-1.214486, 7.78861, 7.506792], [-1.214486, 7.78861, 10.509509], [1.28401, 7.876408, 1.501358], [1.28401, 7.876408, 4.504075], [1.28401, 7.876408, 7.506792], [-1.345248, 11.742293, 1.501358], [-1.345248, 11.742293, 4.504075], [-1.345248, 11.742293, 7.506792], [-1.345248, 11.742293, 10.509509], [2.958162, 4.030781, 0.0], [2.958162, 4.030781, 3.002717], [2.958162, 4.030781, 6.005434], [2.958162, 4.030781, 9.008151], [-0.0647, 7.735719, 3.002717], [-0.0647, 7.735719, 6.005434], [-0.0647, 7.735719, 9.008151], [1.363226, 1.91009, 1.501358], [1.363226, 1.91009, 4.504075], [1.363226, 1.91009, 7.506792], [1.530236, 9.856411, 1.501358], [1.530236, 9.856411, 4.504075], [1.530236, 9.856411, 7.506792], [1.530236, 9.856411, 10.509509], [4.292183, 1.073091, 0.0], [4.292183, 1.073091, 3.002717], [4.292183, 1.073091, 6.005434], [4.292183, 1.073091, 9.008151], [-1.398721, 10.693409, 3.002717], [-1.398721, 10.693409, 6.005434], [-1.398721, 10.693409, 9.008151], [0.002783, 4.840433, 1.501358], [0.002783, 4.840433, 4.504075], [0.002783, 4.840433, 7.506792], [2.890679, 6.926068, 1.501358], [2.890679, 6.926068, 4.504075], [2.890679, 6.926068, 7.506792], [2.890679, 6.926068, 10.509509], [0.201517, 1.933458, 11.981435], [0.201517, 1.933458, 14.925286], [0.201517, 1.933458, 17.869137], [2.720765, 2.064143, 11.981435], [2.720765, 2.064143, 14.925286], [2.720765, 2.064143, 17.869137], [2.720765, 2.064143, -0.0], [0.066656, 5.906471, 11.981435], [0.066656, 5.906471, 14.925286], [0.066656, 5.906471, 17.869137], [2.826806, 5.86003, 11.981435], [2.826806, 5.86003, 14.925286], [2.826806, 5.86003, 17.869137], [2.826806, 5.86003, -0.0], [0.172696, 9.702357, 11.981435], [0.172696, 9.702357, 14.925286], [0.172696, 9.702357, 17.869137], [2.691944, 9.833043, 11.981435], [2.691944, 9.833043, 14.925286], [2.691944, 9.833043, 17.869137], [2.691944, 9.833043, -0.0], [1.414037, 11.74328, 10.50951], [1.414037, 11.74328, 13.453361], [1.414037, 11.74328, 16.397212], [1.414037, 11.74328, 19.341063], [1.585465, 3.819107, 13.453361], [1.585465, 3.819107, 16.397212], [1.585465, 3.819107, 19.341063], [4.104714, 3.949792, 10.50951], [4.104714, 3.949792, 13.453361], [4.104714, 3.949792, 16.397212], [4.104714, 3.949792, 19.341063], [-1.211252, 7.816708, 13.453361], [-1.211252, 7.816708, 16.397212], [-1.211252, 7.816708, 19.341063], [1.307996, 7.947394, 10.50951], [1.307996, 7.947394, 13.453361], [1.307996, 7.947394, 16.397212], [1.307996, 7.947394, 19.341063], [1.479425, 0.023221, 13.453361], [1.479425, 0.023221, 16.397212], [1.479425, 0.023221, 19.341063], [2.934928, 3.997134, 11.981435], [2.934928, 3.997134, 14.925286], [2.934928, 3.997134, 17.869137], [-0.041466, 7.769367, 11.981435], [-0.041466, 7.769367, 14.925286], [-0.041466, 7.769367, 17.869137], [-0.041466, 7.769367, -0.0], [1.371303, 1.886116, 10.50951], [1.371303, 1.886116, 13.453361], [1.371303, 1.886116, 16.397212], [1.371303, 1.886116, 19.341063], [1.522159, 9.880384, 13.453361], [1.522159, 9.880384, 16.397212], [1.522159, 9.880384, 19.341063], [4.305431, 1.064987, 11.981435], [4.305431, 1.064987, 14.925286], [4.305431, 1.064987, 17.869137], [-1.411969, 10.701513, 11.981435], [-1.411969, 10.701513, 14.925286], [-1.411969, 10.701513, 17.869137], [-1.411969, 10.701513, -0.0], [0.0008, 4.818263, 10.50951], [0.0008, 4.818263, 13.453361], [0.0008, 4.818263, 16.397212], [0.0008, 4.818263, 19.341063], [2.892661, 6.948238, 13.453361], [2.892661, 6.948238, 16.397212], [2.892661, 6.948238, 19.341063]]}, "structure_after_relaxing_A": {"symbols": ["O", "O", "O", "O", "O", "O", "O", "O", "O", "O", "O", "O", "O", "O", "O", "O", "O", "O", "O", "O", "O", "O", "O", "O", "O", "O", "O", "O", "O", "O", "O", "O", "O", "O", "O", "O", "O", "O", "O", "O", "O", "O", "Al", "Al", "Al", "Al", "Al", "Al", "Al", "Ga", "Ga", "Ga", "Ga", "Ga", "Ga", "Ga", "Ga", "Ga", "Ga", "Ga", "Ga", "Ga", "Ga", "Ga", "Ga", "Ga", "Ga", "Ga", "Ga", "Ga", "O", "O", "O", "O", "O", "O", "O", "O", "O", "O", "O", "O", "O", "O", "O", "O", "O", "O", "O", "O", "O", "O", "O", "O", "O", "O", "O", "O", "O", "O", "O", "O", "O", "O", "O", "O", "O", "O", "O", "O", "O", "O", "Al", "Al", "Al", "Al", "Al", "Al", "Al", "Al", "Al", "Al", "Al", "Al", "Al", "Al", "Ga", "Ga", "Ga", "Ga", "Ga", "Ga", "Ga", "Ga", "Ga", "Ga", "Ga", "Ga", "Ga", "Ga"], "cell": [[5.719, 0.0, 0.0], [-2.825538, 11.7665, 0.0], [0.0, 0.0, 20.812988]], "positions": [[0.176831, 1.95443, -0.050495], [0.154289, 1.980609, 2.997841], [0.154492, 1.979248, 6.005434], [0.190783, 1.96499, 9.064321], [2.749198, 2.10576, 3.001304], [2.753799, 2.108105, 6.005434], [2.737321, 2.094811, 9.047593], [0.059866, 5.899562, 0.018614], [0.054543, 5.895549, 3.004788], [0.054198, 5.891482, 6.005434], [0.054871, 5.892579, 8.999446], [2.838662, 5.870999, 3.004842], [2.839264, 5.875019, 6.005434], [2.833524, 5.863891, 8.996651], [0.156778, 9.682055, -0.032477], [0.143649, 9.660994, 3.001365], [0.139663, 9.658396, 6.005434], [0.143754, 9.670542, 9.002474], [2.738504, 9.786064, 2.997515], [2.738969, 9.787252, 6.005434], [2.753207, 9.797337, 9.007471], [4.241826, 0.033013, 1.505769], [4.23871, 0.024208, 4.504075], [4.248197, 0.03808, 7.512216], [1.60469, 3.878231, 1.500791], [1.609451, 3.890092, 4.504075], [1.60679, 3.883242, 7.508289], [1.590182, 3.832006, 10.496738], [4.108386, 3.963093, 1.507368], [4.107948, 3.97789, 4.504075], [4.109066, 3.961891, 7.506771], [-1.215388, 7.803281, 1.507373], [-1.214486, 7.78861, 4.504075], [-1.215215, 7.788081, 7.50175], [-1.215134, 7.803475, 10.488524], [1.287974, 7.888344, 1.50067], [1.28401, 7.876408, 4.504075], [1.28513, 7.881001, 7.506418], [-1.349463, 11.734067, 1.505686], [-1.345248, 11.742293, 4.504075], [-1.339416, 11.749117, 7.498891], [-1.340485, 11.795096, 10.491616], [2.945435, 4.012634, 0.017234], [2.95547, 4.02277, 3.006049], [2.958162, 4.030781, 6.005434], [2.947549, 4.014664, 9.001229], [-0.062064, 7.744008, 3.005798], [-0.0647, 7.735719, 6.005434], [-0.060648, 7.745631, 8.996189], [1.351005, 1.896489, 1.48511], [1.363226, 1.91009, 4.504075], [1.355696, 1.907112, 7.520364], [1.541313, 9.870431, 1.484849], [1.530236, 9.856411, 4.504075], [1.53416, 9.867774, 7.511825], [1.546761, 9.874545, 10.511435], [4.297123, 1.068887, -0.004826], [4.289993, 1.077294, 3.00634], [4.292183, 1.073091, 6.005434], [4.305507, 1.096602, 9.010003], [-1.397324, 10.689894, 3.006354], [-1.398721, 10.693409, 6.005434], [-1.388847, 10.71774, 9.010768], [-0.00021, 4.837348, 1.510816], [0.002783, 4.840433, 4.504075], [-0.000802, 4.837647, 7.502828], [2.892976, 6.929523, 1.510766], [2.890679, 6.926068, 4.504075], [2.889138, 6.928367, 7.503754], [2.894682, 6.928755, 10.485382], [0.213252, 1.941443, 11.982594], [0.201517, 1.933458, 14.925286], [0.200852, 1.932498, 17.862646], [2.724466, 2.075354, 11.976499], [2.720765, 2.064143, 14.925286], [2.72306, 2.066525, 17.867649], [2.736352, 2.086061, -0.032403], [0.061689, 5.896585, 11.970043], [0.066656, 5.906471, 14.925286], [0.065983, 5.902803, 17.87168], [2.827039, 5.86067, 11.972429], [2.826806, 5.86003, 14.925286], [2.827069, 5.863816, 17.871595], [2.832605, 5.867155, 0.018666], [0.156826, 9.689292, 12.019597], [0.172696, 9.702357, 14.925286], [0.1697, 9.700299, 17.867604], [2.728926, 9.822456, 12.036835], [2.691944, 9.833043, 14.925286], [2.692016, 9.834277, 17.862976], [2.715894, 9.812473, -0.05051], [1.417885, 11.794615, 10.490791], [1.417216, 11.74896, 13.44599], [1.414037, 11.74328, 16.397212], [1.409964, 11.73579, 19.344826], [1.586331, 3.822685, 13.453273], [1.585465, 3.819107, 16.397212], [1.587475, 3.829234, 19.339953], [4.103406, 3.96515, 10.488747], [4.104282, 3.949684, 13.448221], [4.104714, 3.949792, 16.397212], [4.10329, 3.964076, 19.347482], [-1.20984, 7.801112, 13.452492], [-1.211252, 7.816708, 16.397212], [-1.2105, 7.802461, 19.347607], [1.290866, 7.890954, 10.493637], [1.30698, 7.941714, 13.454403], [1.307996, 7.947394, 16.397212], [1.30505, 7.937493, 19.340016], [1.487274, 0.035504, 13.458352], [1.479425, 0.023221, 16.397212], [1.482529, 0.031515, 19.345001], [2.938521, 4.006223, 11.970258], [2.934928, 3.997134, 14.925286], [2.937051, 4.005058, 17.872153], [-0.051346, 7.754695, 11.973993], [-0.041466, 7.769367, 14.925286], [-0.0437, 7.761727, 17.872411], [-0.053328, 7.752973, 0.017282], [1.383921, 1.905428, 10.513088], [1.374471, 1.896037, 13.458314], [1.371303, 1.886116, 16.397212], [1.378197, 1.899233, 19.32423], [1.518514, 9.876875, 13.467329], [1.522159, 9.880384, 16.397212], [1.513926, 9.867791, 19.324366], [4.313544, 1.086806, 11.983866], [4.305431, 1.064987, 14.925286], [4.306093, 1.06242, 17.871949], [-1.396732, 10.723262, 11.982849], [-1.411969, 10.701513, 14.925286], [-1.413331, 10.705134, 17.872115], [-1.404482, 10.697961, -0.004835], [0.00389, 4.82155, 10.485909], [-0.000265, 4.820427, 13.450052], [0.0008, 4.818263, 16.397212], [0.002371, 4.821837, 19.350705], [2.890005, 6.945018, 13.449026], [2.892661, 6.948238, 16.397212], [2.890303, 6.944951, 19.350755]]}}, "run_times": ["r²SCAN relaxation of a strained layer in the DFT code, 2 runs (20 atoms): 18 to 19 s each on 16 vCPUs (AMD EPYC).", "r²SCAN bands and permittivity of a strained layer in the DFT code, 2 runs (20 atoms): 72 to 115 s each on 16 vCPUs (AMD EPYC, Intel Xeon).", "r²SCAN, HSE06, dielectric-dependent hybrid and spin–orbit levels of a strained layer in the DFT code, 2 runs (20 atoms): 56 to 57 s each on 16 vCPUs (AMD EPYC).", "r²SCAN relaxation of the superlattice (140 atoms): 85 s on 16 vCPUs (AMD EPYC)."]}